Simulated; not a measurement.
{"title": "Co-reactant's ligand exchange, on β-Si₃N₄(0001) with 6.0 NH₂ and 6.0 NH per nm²: first Zr(NMe₂)₄ binds at N–H and loses NMe₂ as HNMe₂; then NH₃ replaces the grafted group's NMe₂ with NH₂, releasing HNMe₂ (twice); and in this step NH₃ replaces the grafted group's NMe₂ with NH₂, releasing HNMe₂", "sort": "co-reactant's ligand exchange", "process": "Steps of this sort occur in a co-reactant's half-cycle of atomic layer deposition. These molecules and this surface are one of many combinations that were calculated for comparison, and need not be a working process.", "equation": "N–Zr(NH₂)₂(NMe₂)* + NH₃ → N–Zr(NH₂)₃* + HNMe₂", "notation": "A star marks what is bound to the surface. The atoms before a grafted atom count the surface's hydrogens that its ligands have taken, and it may be bonded to more. NMe₂ is dimethylamido.", "surface": "β-Si₃N₄(0001) with 6.0 NH₂ and 6.0 NH per nm², carrying the product of N–H* + Zr(NMe₂)₄ → N–Zr(NMe₂)₃* + HNMe₂, and then of N–Zr(NMe₂)₃* + NH₃ → N–Zr(NH₂)(NMe₂)₂* + HNMe₂, and then of N–Zr(NH₂)(NMe₂)₂* + NH₃ → N–Zr(NH₂)₂(NMe₂)* + HNMe₂. Its Zr atom is bonded to one N, one NH and one NH₂ of the face's own", "molecules": ["Zr(NMe₂)₄, tetrakis(dimethylamido)zirconium (TDMAZ)", "NH₃, ammonia", "HNMe₂, dimethylamine"], "series": [{"series": "on β-Si₃N₄(0001) with 6.0 NH₂ and 6.0 NH per nm²: first M(NMe₂)₄ binds at N–H and loses NMe₂ as HNMe₂; then NH₃ replaces the grafted group's NMe₂ with NH₂, releasing HNMe₂ (twice); and in this step NH₃ replaces the grafted group's NMe₂ with NH₂, releasing HNMe₂", "what_changes": "the central atom M", "here": "Zr"}, {"series": "on β-Si₃N₄(0001) with 6.0 NH₂ and 6.0 NH per nm²: first ZrL₄ binds at N–H and loses L as HL; then NH₃ replaces the grafted group's L with NH₂, releasing HL (twice); and in this step NH₃ replaces the grafted group's L with NH₂, releasing HL", "what_changes": "the ligand L", "here": "NMe₂"}, {"series": "on β-Si₃N₄(0001) with 6.0 NH₂ and 6.0 NH per nm²: NH₃ replaces one NMe₂ of grafted Zr(NMe₂)₄ after another", "what_changes": "the number of ligands already replaced", "here": 2}], "method": {"slab": "The slab was cut from the bulk crystal, with five atomic planes. Its lowest layers are held at the bulk's places, and their cut bonds are capped with H. Its top was annealed with the learned potential PET-MAD-S 1.6, and r²SCAN+rVV10 then chose among several forms. The cell has r²SCAN+rVV10's own lattice constants. The crystal's own narrow channels run straight through the slab, to its held back. For this record DFT relaxed all but the 60 held atoms of the slab's 174 (ZrSi₄₅C₂H₅₄N₇₂), in a periodic cell of 13.16 by 13.16 Å at 120° (1.50 nm²) that is 27.5 Å high. Any DFT that went into making the slab beforehand, as for its lattice constants, was done in our DFT code, another plane-wave PAW code.", "dft": "Plane-wave PAW DFT in VASP 6.6.1, with a cutoff of 500 eV, the Γ point alone, Gaussian smearing of 0.01 eV and a dipole correction. Each gas is one molecule in a box, at the same cutoff. The PAW datasets are VASP's C_GW_new, H_GW, N_GW_new, Si and Zr_sv_GW, whose projectors are applied in real space on slabs. Structures were converged on r²SCAN+rVV10's own forces, to 0.03 eV/Å unless a doubt says otherwise, by our optimiser, in which a learned potential only chooses the next point. Each energy is then a single point from a fresh start, with its total moment held at a whole number. Where a closed shell on a slab had orbitals that polarise easily, or a narrow gap, a start with opposed moments was tried too, and a triplet if that won, if the gap was narrow or, in r²SCAN+rVV10, if one atom had filled and empty levels close together. A molecule with a small gap was tried at other total moments. Other methods began from r²SCAN+rVV10's moments, and on a slab kept an open shell's total. The lowest state is given, and that search can miss a lower one. The values in HSE06-D3(BJ), rev-vdW-DF2 and RPBE are such single points on r²SCAN+rVV10's structures, and not those methods' own minima or saddles. RPBE has no dispersion term, so can put a state that dispersion binds, as it does a large adsorbed molecule, far too high. Short launches in RPBE start each run, seed its spins, and print the charges of r²SCAN+rVV10's orbitals, which they then hold still. Their energies and forces, of which VASP can warn, aren't used.", "search": "Paths were searched with the potential PET-MAD (PET-MAD-S 1.6, learned from r²SCAN without spin), with D3(BJ) added. From 3 choices of reacting atoms it relaxed 195 poses with the bonds half made, tried to climb from 32 of them to saddles, and drove the bonds from 20 other starts, and found 41 paths, repeats included. The choices were of these sorts: at the grafted Zr, with the molecule's hydrogen going straight to the NMe₂; at the grafted Zr, with the molecule's proton passed on by an NH₂ bonded to one Si; at the grafted Zr, with the molecule's proton passed on by an NH bonded to one Si and one Zr. A second learned potential made 155 further searches for saddles and relaxed 200 poses of the adsorbed gas. 5 of the lowest paths were then tried in DFT. The record gives one that runs downhill from the gas if there is one, and otherwise the lowest, preferring those without side reactions. Each saddle has a negative curvature in DFT, and was followed down on both sides. A lower path, or another reaction altogether, may exist. Any barrier between the gas and the path's start wasn't searched for in DFT.", "clusters": "A value “on a cluster” is the slab's in HSE06-D3(BJ), plus the named method's less HSE06-D3(BJ)'s on C2H23N7Si3Zr, which is cut from each structure around the reacting atoms, with H on its 7 cut bonds. A gas is its own cluster. Those runs are PySCF's, all-electron and scalar-relativistic (X2C), with density fitting and no counterpoise correction. The functionals are in x2c-TZVPPall with added diffuse functions, and the VV10 and rVV10 terms are evaluated on densities that were converged without them. Whatever the cluster leaves out, such as most of a molecule's binding by dispersion, stays the hybrid's. As a test of the cut, the change from r²SCAN+rVV10 to HSE06-D3(BJ) in the barrier differs by 0.02 eV between cluster and slab, or 2% of that value. In six other cases, ωB97M-V's values on a cluster lay a mean 0.07 eV (6%) from its values on the whole slab in our DFT code, mostly binding more, and 0.19 eV (25%) for one adsorption.", "zero_point_terms": "They are harmonic, from the vibrations of 13 atoms at and around the reacting bonds, with all the others held. Each is for r²SCAN+rVV10's own states, and needn't suit a method whose value is between others. None is given for a value whose free molecule isn't wholly among those atoms. DFT's are from central differences of 0.03 Å, which soften the turning of an X–H, so that a free H₂'s or HF's reads up to about 200i cm⁻¹. "}, "known_errors": ["This sort of step missed our check against measurements. Against 4 measured apparent activation energies, of silanes with silica's OH and of water with Al–CH₃, with zero-point terms added, r²SCAN+rVV10 was off by 0.27 eV on average (31% of their mean size), and too low in 2. On the same structures the error was 0.26 eV (30%) in HSE06-D3(BJ), 0.28 eV (33%) in rev-vdW-DF2, 0.48 eV (56%) in RPBE. Of 5 differences over 0.3 eV between those cases, r²SCAN+rVV10 had the right sign in 3, and was off by 0.45 eV (55%) on average. One reference was measured in supercritical CO₂, and one is our slope through two measured rates. No barrier of a metal precursor, or on a nitride, was checked. As a rough test of energies, one molecule's ligand exchanges in r²SCAN+rVV10 released this share of a whole cycle's measured heat, which includes the film's condensation: 72% for Al₂O₃. These checks, and any counts of repeated searches, are from calculations in our DFT code, another code. On our DFT code's structures for 81 cases, VASP's barriers and energies differed from that code's by a mean 0.016 eV in r²SCAN+rVV10 (1.4% of their mean size), by 0.009 eV or less in HSE06-D3(BJ) and RPBE (under 1%), and by 0.031 eV in rev-vdW-DF2 (3%). In the 38 quickest of 64 cases that were repeated whole, r²SCAN+rVV10's values differed by a median 0.013 eV (1%). But three of those searches ended with another path or site, and had values up to fourfold, or 1.5 eV, apart.", "In 97 random steps of this kind, searched with one potential, a second search with twice the tries found a path more than 0.1 eV lower, or one with no barrier, in 16, where barriers averaged 0.9 eV. Three slower ones hadn't ended, and neither search can find a mechanism that wasn't among its routes.", "In our DFT code, a finer k-mesh moved barriers and reaction energies by under 0.01 eV on average (under 1%), and by 0.17 eV at most.", "Energies are electronic ones, extrapolated to no smearing, with no zero-point, thermal or entropy terms and no spin–orbit coupling. They hold for this slab and coverage, and the slab's size wasn't varied for this case."], "reacting_bonds": {"site_and_mechanism": "at the grafted Zr, with the molecule's hydrogen going straight to the NMe₂", "bonds_to_form": ["H176–N160", "Zr158–N175"], "bonds_to_break": ["N175–H176"], "bonds_free_to_break_or_stay": ["Zr158–N160"]}, "outcome": "One saddle was found on the path. The path's largest rise is from the adsorbed complex to the products apart.", "values": [{"quantity": "barrier", "definition": "The energy of the saddle less that of the adsorbed complex. The path itself starts 0.12 eV above the latter, and no barrier between those two was calculated.", "eV": {"r²SCAN+rVV10": 0.82, "HSE06-D3(BJ)": 0.97, "rev-vdW-DF2": 0.84, "RPBE": 1.15, "ωB97M-V on a cluster": 0.93}, "agreement": "The slab's 3 methods with dispersion span 0.15 eV, or 18% of r²SCAN+rVV10's value.", "zero_point_term_to_add_eV": {"r²SCAN+rVV10": -0.14}}, {"quantity": "saddle's energy from the gas", "definition": "The energy of the saddle less that of the reactants apart. It's negative where the saddle lies below the gas's level.", "eV": {"r²SCAN+rVV10": 0.1, "HSE06-D3(BJ)": 0.22, "rev-vdW-DF2": 0.16, "RPBE": 0.74, "ωB97M-V on a cluster": 0.26}, "agreement": "The slab's 3 methods with dispersion agree on the sign, and span 0.12 eV. RPBE, without dispersion, has the same sign as r²SCAN+rVV10.", "zero_point_term_to_add_eV": {"r²SCAN+rVV10": -0.03}}, {"quantity": "reverse barrier", "definition": "The energy of the saddle less that of the path's end.", "eV": {"r²SCAN+rVV10": 0.41, "HSE06-D3(BJ)": 0.41, "rev-vdW-DF2": 0.38, "RPBE": 0.37, "ωB97M-V on a cluster": 0.57}, "agreement": "The slab's 3 methods with dispersion span 0.03 eV, or 7% of r²SCAN+rVV10's value.", "zero_point_term_to_add_eV": {"r²SCAN+rVV10": -0.14}}, {"quantity": "largest rise", "definition": "Each method's own largest rise from one state to a later one, between the reactants and the products, among the states that it calculated. In r²SCAN+rVV10 it's from the adsorbed complex to the products apart.", "eV": {"r²SCAN+rVV10": 0.95, "HSE06-D3(BJ)": 0.98, "rev-vdW-DF2": 0.92, "RPBE": 1.15, "ωB97M-V on a cluster": 0.93}, "agreement": "The slab's 3 methods with dispersion span 0.06 eV, or 6% of r²SCAN+rVV10's value."}, {"quantity": "adsorption energy", "definition": "The energy of the adsorbed complex less that of the reactants apart. It's negative where the gas binds. The value includes a change of the surface's own, in which N133–Zr158 parted. Only places near the reacting sites were searched.", "eV": {"r²SCAN+rVV10": -0.72, "HSE06-D3(BJ)": -0.74, "rev-vdW-DF2": -0.69, "RPBE": -0.41, "ωB97M-V on a cluster": -0.68}, "agreement": "The slab's 3 methods with dispersion agree on the sign, and span 0.05 eV, or 7% of r²SCAN+rVV10's value. RPBE, without dispersion, has the same sign as r²SCAN+rVV10.", "zero_point_term_to_add_eV": {"r²SCAN+rVV10": 0.11}}, {"quantity": "reaction energy", "definition": "The energy of the products apart less that of the reactants apart. It's negative where the step releases energy. The surface after was relaxed from this path's end, and may not be in its lowest form.", "eV": {"r²SCAN+rVV10": 0.24, "HSE06-D3(BJ)": 0.23, "rev-vdW-DF2": 0.23, "RPBE": 0.1, "ωB97M-V on a cluster": 0.2}, "agreement": "The slab's 3 methods with dispersion agree on the sign, and span 0.01 eV, or 4% of r²SCAN+rVV10's value. RPBE, without dispersion, has the same sign as r²SCAN+rVV10."}, {"quantity": "reaction energy to the lowest product found"}, {"quantity": "reaction energy before anything leaves", "definition": "The energy of the path's end less that of the reactants apart.", "eV": {"r²SCAN+rVV10": -0.3, "HSE06-D3(BJ)": -0.19, "rev-vdW-DF2": -0.22, "RPBE": 0.37, "ωB97M-V on a cluster": -0.31}, "agreement": "The slab's 3 methods with dispersion agree on the sign, and span 0.11 eV, or 37% of r²SCAN+rVV10's value. RPBE, without dispersion, has the opposite sign to r²SCAN+rVV10.", "zero_point_term_to_add_eV": {"r²SCAN+rVV10": 0.11}}, {"quantity": "desorption energy of what leaves", "definition": "The energy of the products apart less that of the path's end. It includes the surface's relaxation afterwards, and no barrier to it was searched for.", "eV": {"r²SCAN+rVV10": 0.54, "HSE06-D3(BJ)": 0.43, "rev-vdW-DF2": 0.45, "RPBE": -0.27, "ωB97M-V on a cluster": 0.51}, "agreement": "The slab's 3 methods with dispersion agree on the sign, and span 0.11 eV, or 20% of r²SCAN+rVV10's value. RPBE, without dispersion, has the opposite sign to r²SCAN+rVV10."}], "rate_constants": {"about": "log₁₀ of rates in s⁻¹ over one saddle at one site, by harmonic transition-state theory. Each takes its method's energies, and r²SCAN+rVV10's quantum vibrations of the atoms that the zero-point terms cover, with those under 50 cm⁻¹ raised to that. The spread is that of the methods with dispersion. It isn't the whole error, since tunnelling, other paths, anharmonic motion and the other atoms' entropy are left out. None is given where a barrier is too low for the theory, or from a molecule that the method binds by under 3kT. They haven't been checked against measurements, and aren't rates of growth or etching.", "tables": [{"of": "From the gas over the saddle. It's for a free site and an ideal gas at 1 Torr, and holds while adsorbed molecules mostly desorb again. None is given where they would mostly fill the site. The products lie above this saddle, so the whole step can be far slower.", "rates": [{"celsius": 100, "log10_per_second": {"r²SCAN+rVV10": 1.0, "HSE06-D3(BJ)": -0.6, "rev-vdW-DF2": 0.3, "RPBE": -7.6, "ωB97M-V on a cluster": -1.0}, "spread_in_decades": 2.0}, {"celsius": 200, "log10_per_second": {"r²SCAN+rVV10": 1.2, "HSE06-D3(BJ)": -0.1, "rev-vdW-DF2": 0.7, "RPBE": -5.6, "ωB97M-V on a cluster": -0.4}, "spread_in_decades": 1.6}, {"celsius": 300, "log10_per_second": {"r²SCAN+rVV10": 1.3, "HSE06-D3(BJ)": 0.3, "rev-vdW-DF2": 0.9, "RPBE": -4.2, "ωB97M-V on a cluster": 0.0}, "spread_in_decades": 1.3}, {"celsius": 400, "log10_per_second": {"r²SCAN+rVV10": 1.5, "HSE06-D3(BJ)": 0.6, "rev-vdW-DF2": 1.1, "RPBE": -3.3, "ωB97M-V on a cluster": 0.3}, "spread_in_decades": 1.2}]}, {"of": "From the adsorbed complex over the saddle. The molecule can desorb instead, so this doesn't rank gases by how readily they react. The products lie above this saddle, so the whole step can be far slower.", "rates": [{"celsius": 100, "log10_per_second": {"r²SCAN+rVV10": 3.3, "HSE06-D3(BJ)": 1.3, "rev-vdW-DF2": 3.0, "RPBE": -1.1, "ωB97M-V on a cluster": 1.8}, "spread_in_decades": 2.0}, {"celsius": 200, "log10_per_second": {"r²SCAN+rVV10": 5.3, "HSE06-D3(BJ)": 3.7, "rev-vdW-DF2": 5.0, "RPBE": 1.8, "ωB97M-V on a cluster": 4.1}, "spread_in_decades": 1.6}, {"celsius": 300, "log10_per_second": {"r²SCAN+rVV10": 6.6, "HSE06-D3(BJ)": 5.3, "rev-vdW-DF2": 6.4, "RPBE": 3.7, "ωB97M-V on a cluster": 5.6}, "spread_in_decades": 1.3}, {"celsius": 400, "log10_per_second": {"r²SCAN+rVV10": 7.5, "HSE06-D3(BJ)": 6.4, "rev-vdW-DF2": 7.3, "RPBE": 5.0, "ωB97M-V on a cluster": 6.6}, "spread_in_decades": 1.1}]}, {"of": "Backwards from the path's end over the saddle. The molecule can desorb instead, so this doesn't rank gases by how readily they react.", "rates": [{"celsius": 100, "log10_per_second": {"r²SCAN+rVV10": 9.1, "HSE06-D3(BJ)": 9.0, "rev-vdW-DF2": 9.5, "RPBE": null, "ωB97M-V on a cluster": 6.9}, "spread_in_decades": 2.6}, {"celsius": 200, "log10_per_second": {"r²SCAN+rVV10": 9.9, "HSE06-D3(BJ)": 9.8, "rev-vdW-DF2": 10.3, "RPBE": null, "ωB97M-V on a cluster": 8.2}, "spread_in_decades": 2.1}, {"celsius": 300, "log10_per_second": {"r²SCAN+rVV10": 10.4, "HSE06-D3(BJ)": 10.4, "rev-vdW-DF2": 10.7, "RPBE": null, "ωB97M-V on a cluster": 9.1}, "spread_in_decades": 1.6}, {"celsius": 400, "log10_per_second": {"r²SCAN+rVV10": 10.8, "HSE06-D3(BJ)": 10.8, "rev-vdW-DF2": 11.1, "RPBE": null, "ωB97M-V on a cluster": 9.7}, "spread_in_decades": 1.4}]}]}, "notes": ["HSE06-D3(BJ)'s exact exchange is on VASP's coarser grid (PRECFOCK = Fast). "], "states": {"about": "All of these are r²SCAN+rVV10's, unless a key names another method. An atom's number is its place in the cell, and a bonded neighbour is any atom within about 1.3 times the sum of the covalent radii, which at a saddle can be a mere contact. Energies count from the surface before the step, with any arriving gas far away. An imaginary wavenumber is from DFT's curvature along a direction that the optimiser's model gave, so its size is roughly a lower limit. Stiff vibrations are the harmonic ones above 1300 cm⁻¹, of the atoms around the reacting bonds alone. A slab's gap and edges are those of the whole thin slab at its k-points, surface states and underside included, so they aren't the material's own. Where a molecule has no bound empty level, its LUMO is a state of its box. The dipole is the whole cell's, and is positive where its positive end is on top. Bader's charges are from VASP's smooth valence density, in basins that critic2 found, and in tests lay up to 0.23 e from those of our DFT code (about 6% of Si's, and 10% of H's). ", "in_order": [{"state": "the surface before the step", "is": "a minimum", "lengths_Å": {"Zr158–N160": 2.07}, "bonded_neighbours_Å": {"Zr158": "N160 2.07, N171 2.08, N168 2.14, N150 2.15, N133 2.56, N94 2.83", "N160": "C161 1.44, C159 1.45, Zr158 2.07"}, "bader_charges_e": {"Zr158": 2.46, "N160": -1.27}, "gap_eV": {"r²SCAN+rVV10": 3.65, "HSE06-D3(BJ)": 4.13}, "band_edges_from_the_vacuum_eV": {"r²SCAN+rVV10": {"highest_filled": -4.61, "lowest_empty": -0.97}, "HSE06-D3(BJ)": {"highest_filled": -5.21, "lowest_empty": -1.07}}, "dipole_e_Å": 0.31}, {"state": "the arriving gas", "is": "a molecule of NH₃", "lengths_Å": {"N175–H176": 1.01}, "stiff_vibrations_per_cm": [1663, 1665, 3449, 3570, 3574], "bonded_neighbours_Å": {"N175": "H177 1.01, H176 1.01, H178 1.01", "H176": "N175 1.01"}, "bader_charges_e": {"N175": -1.23, "H176": 0.41}, "homo_lumo_gap_eV": {"r²SCAN+rVV10": 6.21, "HSE06-D3(BJ)": 6.75}}, {"state": "the adsorbed complex", "is": "a minimum off the path, the lowest that was found with the gas whole, which may lie at another site", "energy_eV": -0.72, "lengths_Å": {"N175–H176": 1.02, "N175–Zr158": 2.46, "H176–Zr158": 2.94}, "stiff_vibrations_per_cm": [1653, 1681, 3288, 3364, 3507], "bonded_neighbours_Å": {"Zr158": "N160 2.06, N150 2.09, N168 2.10, N171 2.11, N175 2.46", "N175": "H176 1.02, H177 1.02, H178 1.03, Zr158 2.46", "H176": "N175 1.02"}, "bader_charges_e": {"Zr158": 2.46, "N175": -1.34, "H176": 0.43, "sum over the atoms from the gas": 0.02}, "gap_eV": {"r²SCAN+rVV10": 3.59, "HSE06-D3(BJ)": 4.06}, "dipole_e_Å": 0.59, "other_bonds_since_the_reactants": "N94–Zr158 and N133–Zr158 parted"}, {"state": "the path's start", "is": "a minimum", "energy_eV": -0.59, "lengths_Å": {"H176–N160": 3.27, "Zr158–N175": 2.47, "N175–H176": 1.01, "Zr158–N160": 2.05}, "other_bonds_since_the_reactants": "N94–Zr158 and N133–Zr158 parted"}, {"state": "the saddle", "is": "a saddle", "energy_eV": 0.1, "lengths_Å": {"H176–N160": 1.31, "Zr158–N175": 2.41, "N175–H176": 1.28, "Zr158–N160": 2.31}, "angles_deg": {"N175–H176–N160": 150, "Zr158–N160–H176": 74, "H176–N175–Zr158": 71, "N160–Zr158–N175": 64}, "imaginary_wavenumber_per_cm": 1068, "stiff_vibrations_per_cm": [1475, 1616, 1694, 3456, 3559], "bonded_neighbours_Å": {"Zr158": "N171 2.09, N168 2.10, N150 2.19, N160 2.31, N175 2.41, N133 2.52, N94 2.79, H176 2.32", "N160": "H176 1.31, C161 1.45, C159 1.45, Zr158 2.31", "N175": "H178 1.01, H177 1.02, H176 1.28, Zr158 2.41", "H176": "N175 1.28, N160 1.31, Zr158 2.32"}, "bader_charges_e": {"Zr158": 2.49, "N160": -1.25, "N175": -1.36, "H176": 0.49}, "gap_eV": {"r²SCAN+rVV10": 3.62, "HSE06-D3(BJ)": 4.19}, "dipole_e_Å": 0.29}, {"state": "the path's end", "is": "a minimum", "energy_eV": -0.3, "lengths_Å": {"H176–N160": 1.02, "Zr158–N175": 2.18, "N175–H176": 2.38, "Zr158–N160": 2.45}, "stiff_vibrations_per_cm": [1432, 1515, 3445, 3461, 3557], "bonded_neighbours_Å": {"Zr158": "N168 2.12, N171 2.12, N175 2.18, N150 2.20, N160 2.45, N133 2.57, N94 2.82", "N160": "H176 1.02, C159 1.47, C161 1.47, Zr158 2.45", "N175": "H177 1.01, H178 1.01, Zr158 2.18", "H176": "N160 1.02"}, "bader_charges_e": {"Zr158": 2.5, "N160": -1.19, "N175": -1.39, "H176": 0.46}, "gap_eV": {"r²SCAN+rVV10": 3.6, "HSE06-D3(BJ)": 4.09}, "dipole_e_Å": 0.64}, {"state": "the surface after the step", "is": "a minimum", "lengths_Å": {"Zr158–N175": 2.08}, "stiff_vibrations_per_cm": [1515, 3488, 3585], "bonded_neighbours_Å": {"Zr158": "N171 2.06, N175 2.08, N168 2.15, N150 2.18, N133 2.56, N94 2.59", "N175": "H177 1.01, H178 1.01, Zr158 2.08"}, "bader_charges_e": {"Zr158": 2.48, "N175": -1.43}, "gap_eV": {"r²SCAN+rVV10": 3.87, "HSE06-D3(BJ)": 4.38}, "band_edges_from_the_vacuum_eV": {"r²SCAN+rVV10": {"highest_filled": -4.76, "lowest_empty": -0.89}, "HSE06-D3(BJ)": {"highest_filled": -5.38, "lowest_empty": -1.0}}, "dipole_e_Å": 0.33}, {"state": "the leaving gas", "is": "a molecule of C₂H₇N", "lengths_Å": {"H176–N160": 1.01}, "stiff_vibrations_per_cm": [1473, 3490], "bonded_neighbours_Å": {"N160": "H176 1.01, C159 1.45, C161 1.45", "H176": "N160 1.01"}, "bader_charges_e": {"N160": -1.14, "H176": 0.39}, "homo_lumo_gap_eV": {"r²SCAN+rVV10": 5.13, "HSE06-D3(BJ)": 5.61}}]}, "structures": {"about": "Positions in Å of the reacting groups and the atoms that hold them, with the vacuum along +z. The slab is periodic in its plane, so two bonded atoms may be printed a cell apart. The minima and saddles are r²SCAN+rVV10's.", "the path's start": "N94 2.20 3.79 13.17; N133 2.13 1.40 14.43; N150 0.24 5.16 14.49; Zr158 0.71 4.46 16.41; C159 -0.21 6.19 18.98; N160 -0.43 5.55 17.71; C161 -1.80 5.65 17.26; H162 -0.46 7.26 18.95; H163 -0.83 5.74 19.78; H164 0.83 6.09 19.29; H165 -2.51 5.18 17.96; H166 -1.94 5.14 16.29; H167 -2.11 6.70 17.12; N168 2.52 3.52 16.98; N171 -0.28 2.62 16.57; N175 2.39 6.26 16.52; H176 2.03 7.19 16.32; H177 2.87 6.32 17.41; H178 3.11 6.07 15.81", "the saddle": "N94 2.22 3.80 13.25; N133 1.80 1.51 14.54; N150 0.26 4.94 14.51; Zr158 1.31 3.59 15.88; C159 0.62 4.27 18.93; N160 0.29 4.74 17.60; C161 -1.10 5.13 17.52; H162 0.35 5.02 19.70; H163 0.09 3.34 19.19; H164 1.69 4.07 19.00; H165 -1.79 4.27 17.64; H166 -1.33 5.59 16.56; H167 -1.36 5.85 18.31; N168 3.11 2.96 16.76; N171 -0.07 2.17 16.57; N175 2.33 5.68 16.50; H176 1.25 5.52 17.17; H177 3.11 5.76 17.14; H178 2.28 6.53 15.95", "the path's end": "N94 2.21 3.80 13.25; N133 1.80 1.52 14.53; N150 0.23 4.94 14.49; Zr158 1.28 3.63 15.90; C159 0.02 4.70 18.76; N160 -0.31 4.80 17.34; C161 -1.75 4.68 17.10; H162 -0.56 5.41 19.37; H163 -0.19 3.69 19.11; H164 1.08 4.89 18.89; H165 -2.11 3.72 17.48; H166 -1.96 4.70 16.03; H167 -2.32 5.48 17.60; N168 3.02 2.89 16.86; N171 -0.01 2.13 16.68; N175 2.32 5.46 16.44; H176 0.02 5.70 17.00; H177 2.92 5.54 17.25; H178 2.05 6.40 16.16"}, "run_times": ["search for the lowest product with the learned potential PET-MAD and D3(BJ), 4 runs (178 to 196 atoms): 442 to 1,387 s each on 16 vCPUs (AMD EPYC, Intel Xeon).", "first guesses at the step's saddles with the learned potential PET-MAD and D3(BJ), 4 runs (178 to 196 atoms): 799 to 1,147 s each on 16 vCPUs (AMD EPYC, Intel Xeon).", "relaxations with a learned potential, and not DFT, 5 runs (168 to 186 atoms): 34 to 77 s each on one shared H100.", "checks of the proposed structures with the learned potential PET-MAD and D3(BJ), 5 runs (178 to 196 atoms): 85 to 1,035 s each on 8 vCPUs (AMD EPYC, Intel Xeon).", "search for the step's paths with the learned potential PET-MAD and D3(BJ) (178 atoms): 12,746 s on 16 vCPUs (AMD EPYC).", "searches for saddles and their ends with a learned potential, and not DFT, 3 runs (178 atoms): 28 to 579 s each on one shared H100.", "single points of a molecule or a capped cluster in HSE06-D3(BJ), ωB97M-V, r²SCAN+rVV10, in a triple-zeta basis, in PySCF, 5 runs (26 to 36 atoms): 206 to 500 s each on 16 vCPUs (AMD EPYC).", "single points of a molecule or a capped cluster in HSE06-D3(BJ), ωB97M-V, r²SCAN+rVV10, in a triple-zeta basis, in PySCF, 2 runs (4 to 10 atoms): 7 to 35 s each on 8 vCPUs (AMD EPYC, Intel Xeon)."]}